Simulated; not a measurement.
{"formula": "Pb2AuUS5", "space_group": "Cmc2_1", "property": "Mössbauer parameters", "of": {"nucleus": "197Au"}, "method": {"name": "r²SCAN+rVV10", "program": "dft", "known_error": "Those of linear gold(I) were 11 to 38% too small, and those of square-planar gold(III) up to 1.9 mm/s off, most of all where the measured one is near zero. These runs use the DFT code's usual PAW data, as the ground state did."}, "notes": ["The hyperfine field rests on the calculated magnetic order, leaves out its orbital and dipolar parts, which can be as large, and isn't given as a value. It has hardly been tested at this nucleus, and may be several times off.", "Spin–orbit coupling is left out, which can move the gradients at and beside Pb, Au and U. In our tests it moved some heavy elements' by next to nothing, and Bi's in Bi₂Se₃ by over half.", "The gradients are those of the magnetic state, whose order, uneven filling of the orbitals or slight distortion can give a site a gradient or an asymmetry that the structure's symmetry forbids.", "The remaining notes are on the crystal's structure and ground state.", "A partly filled 5f shell has several states in r²SCAN, and a calculation can end in one that is up to 0.1 eV per atom above the lowest, with another gap and another ranking of the magnetic orders.", "The ground state's moments on uranium are the spins alone, without the orbital moments that spin–orbit coupling brings. The real moments on uranium, and their order, may be quite different, or they may vanish.", "r²SCAN puts the filled 5f levels of uranium too high and the empty ones too low, so the real gap may be much wider than r²SCAN's.", "The ground state's band edges weren't searched for again with spin–orbit coupling, so its gap with that may be too wide. The ground state's two gaps alone don't show whether spin–orbit coupling has inverted the bands.", "With spin–orbit coupling a gap in r²SCAN+rVV10 is usually too narrow, unless the bands are inverted, so it needn't be nearer the real one than the gap without.", "r²SCAN+rVV10 can choose the wrong magnetic order, or give one to a crystal that really has none."], "values": {"sites": {"Au": {"isomer_shift_mm_per_s": null, "quadrupole_splitting_mm_per_s": -2.54, "Vzz_1e21_V_per_m2": -21.9, "asymmetry": 0.77, "Vzz_axis": "towards a neighbouring S", "contact_hyperfine_field_T": null}}}, "structure": {"cell": {"a": 4.027, "b": 17.318, "c": 12.475}, "sites": [["Pb", "4a", 0, 0.0977, 0], ["Pb", "4a", 0, 0.1093, 0.3556], ["Au", "4a", 0, 0.4311, 0.2186], ["U", "4a", 0, 0.2114, 0.6347], ["S", "4a", 0, 0.0641, 0.5992], ["S", "4a", 0, 0.2742, 0.9951], ["S", "4a", 0, 0.2897, 0.2724], ["S", "4a", 0, 0.3628, 0.6546], ["S", "4a", 0, 0.501, 0.3852]], "relaxed_in": "r²SCAN+rVV10", "starting_structure": "a calculated one from the Alexandria database"}, "ground_state": {"method": "r²SCAN+rVV10", "program": "dft", "energy_above_hull_meV_per_atom": 53, "magnetic_order": "antiferromagnetic"}, "notes_on_the_results": {"notes": ["The parameters are for atoms at rest. Velocities are for the γ ray of 77.3 keV. The splitting has the sign of eQVzz, for the ground level's tabulated quadrupole moment Q of +547 mb (Stone, IAEA, INDC(NDS)-0833, 2021).", "At Au the isomer shift comes out as −1.31 mm/s.", "At Au the calculation gives a contact hyperfine field of size 0.2 T.", "The isomer shift is against a source in Pt, from the density at the nucleus by a straight line that is fitted to the measured shifts of 12 sites. It misses those by nearly a fifth of their range, so the shift isn't given as a value."]}, "run_times": {"this_property": ["r²SCAN+rVV10 single point with electric field gradients (36 atoms, 72 k-points, spin-polarised): 4.0 min on 16 vCPUs (Intel Xeon)."]}}